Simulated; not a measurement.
{"formula": "La4InSbS9", "space_group": "P4_12_12", "property": "relaxed structure and ground state", "method": {"name": "PBEsol", "program": "dft", "in_general": "The crystal is relaxed with density functional theory in a plane-wave PAW code, using PBEsol, a GGA functional, with spin. DFT starts from a learned potential's guess (PET-MAD or PET-OMat) where that lies near the starting structure, and from the starting structure too where the guess goes far. A few collinear magnetic orders are tried wherever a moment survives, and the relaxation keeps the starting symmetry unless such an order lowers it. All this is at 0 K, for perfectly ordered crystals, without zero-point energy, spin–orbit coupling, a Hubbard U or long-range dispersion forces."}, "values": {"volume_Å3_per_atom": 24.18, "density_g_per_cm3": 4.95, "formation_energy_eV_per_atom": -1.647, "band_gap_eV": 2.12, "least_direct_gap_eV": 2.15, "magnetic_order": "none"}, "structure": {"cell": {"a": 10.17, "c": 28.055}, "sites": [["La", "8b", 0.0019, 0.2303, 0.1992], ["La", "8b", 0.0098, 0.3523, 0.0523], ["La", "8b", 0.0561, 0.7286, 0.9081], ["La", "8b", 0.0588, 0.275, 0.9117], ["In", "8b", 0.0136, 0.7971, 0.047], ["Sb", "8b", 0.0106, 0.1416, 0.6942], ["S", "4a", 0.1801, 0.1801, 0], ["S", "4a", 0.8071, 0.8071, 0], ["S", "8b", 0.0028, 0.6047, 0.0996], ["S", "8b", 0.0029, 0.4963, 0.7179], ["S", "8b", 0.0049, 0.9865, 0.1037], ["S", "8b", 0.0076, 0.1769, 0.788], ["S", "8b", 0.0193, 0.8091, 0.8003], ["S", "8b", 0.1761, 0.7021, 0.6262], ["S", "8b", 0.1895, 0.2985, 0.1273], ["S", "8b", 0.1981, 0.7913, 0.5042]], "relaxed_in": "PBEsol", "starting_structure": "a measured one from the Crystallography Open Database", "before_relaxation": {"space_group": "P4_12_12", "cell": {"a": 10.273, "c": 28.312}, "sites": [["La", "8b", 0.003, 0.2319, 0.1991], ["La", "8b", 0.0104, 0.3518, 0.0524], ["La", "8b", 0.0558, 0.729, 0.9082], ["La", "8b", 0.0597, 0.2759, 0.9116], ["In", "8b", 0.0129, 0.7966, 0.0472], ["Sb", "8b", 0.0072, 0.1386, 0.6942], ["S", "4a", 0.1834, 0.1834, 0], ["S", "4a", 0.8107, 0.8107, 0], ["S", "8b", 0.002, 0.6059, 0.0987], ["S", "8b", 0.0032, 0.4964, 0.7182], ["S", "8b", 0.0053, 0.986, 0.1022], ["S", "8b", 0.0075, 0.1763, 0.7883], ["S", "8b", 0.017, 0.8143, 0.8001], ["S", "8b", 0.1757, 0.7026, 0.6264], ["S", "8b", 0.1895, 0.2988, 0.1275], ["S", "8b", 0.194, 0.7945, 0.5035]]}}, "measured": ["The calculation began from the structure of COD 4117406 (Zhao et al., Journal of the American Chemical Society, 2012, doi:10.1021/ja2109008)."], "notes_on_the_results": {"notes": ["Relaxed La₄InSbS₉: space group P4_12_12, 120 atoms in the primitive cell, 24.18 Å³ per atom, 4.95 g/cm³", "Neighbours: La1 has 9 S (6 at 2.82 to 2.91 and 3 at 3.40 to 3.65 Å). La2 and La4 have 8 S (6 at 2.81 to 2.93 and 2 at 3.58 to 3.74 Å) [more S from 3.99 Å]. La3 has 8 S (7 at 2.81 to 3.16 and 1 at 3.70 Å). In has 4 S (2 at 2.45, 1 at 2.48 and 1 at 2.50 Å) [InS₄ tetrahedron, angles 103 to 114°]. Sb has 4 S at 2.46 to 2.86 Å [SbS₄, all to one side, with angles of 78 to 160°]. S1 has 4 La (2 at 2.87 and 2 at 2.93 Å). S2 has 2 In at 2.48 Å (111° apart) and 4 La (2 at 3.54 and 2 at 3.70 Å). S3 has 1 In at 2.45 Å and 3 La (2 at 2.89 and 1 at 2.91 Å). S4, S8 and S9 have 4 La at 2.81 to 2.89 Å. S5 has 1 In at 2.50 Å, 1 Sb at 2.86 Å and 3 La (1 at 2.88, 1 at 2.92 and 1 at 3.65 Å). S6 has 2 Sb at 2.49 and 2.66 Å and 3 La (1 at 2.90, 1 at 3.58 and 1 at 3.65 Å). S7 has 1 Sb at 2.46 Å and 4 La (3 at 2.87 to 3.16 and 1 at 3.66 Å). S10 has 1 In at 2.45 Å and 4 La (2 at 2.90 to 3.00 and 2 at 3.40 to 3.74 Å). The shortest La–Sb distance is 3.79 Å, Sb–Sb 3.82 Å and La–In 3.94 Å.", "Formation energy: −1.647 eV per atom, from double hcp La (space group P6_3/mmc), tetragonal In (space group I4/mmm), rhombohedral Sb (space group R-3m) and orthorhombic S₈ (space group Fddd).", "Magnetism: no moments survive from a start with parallel spins.", "Band gap (PBEsol): 2.12 eV, indirect, from Γ to a point near k = (0.38, 0, 0). At their nearest, the two edges' k-points lie 0.23 Å⁻¹ apart. The least direct gap is 2.15 eV, at Γ. Here k is in the reciprocal axes of the conventional cell."]}, "run_times": {"this_calculation": ["The learned potential PET-MAD, first guess at the structure, which DFT may not use (120 atoms): 14 s on 4 vCPUs (Intel Xeon).", "PBEsol single point, 2 runs (120 atoms): 3.4 min (9 k-points, spin-polarised) and 4.5 min (16 k-points) on 16 vCPUs (Intel Xeon).", "PBEsol relaxation (120 atoms, 9 k-points, 7 steps): 1.9 min on 16 vCPUs (Intel Xeon).", "PBEsol single point with band energies, 3 runs (120 atoms, 9 k-points): from 2.7 min (bands at 7 k-points) to 4.8 min (bands at 13 k-points) on 16 vCPUs (AMD EPYC), summing to 11 min.", "Together these used 5.5 vCPU-hours."]}}